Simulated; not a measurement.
{"material": "A free film of wurtzite (P6₃mc) AlN with (10-10) faces, 6 layers of cations thick, in a 3×2 cell, at its crystal's own lattice, bare, doped with 1 × (1 La for Al) in the cell", "series": ["A free film of wurtzite (P6₃mc) AlN with (10-10) faces, 6 layers of cations thick, in a 3×2 cell, at its crystal's own lattice, bare, doped with 1 × (a dopant's neutral group) in the cell. What changes is the dopant."], "method": "Plane-wave PAW DFT in VASP 6.6.1, with static nuclei and a 600 eV cutoff, on a neutral periodic film of Al71LaN72 with 14 Å of vacuum and a dipole correction. It was cut from the crystal's r²SCAN+rVV10 structure (indexed on a cell of 3.102, 3.102 and 4.970 Å at 90.0°, 90.0° and 120.0°), with a face of 9.305 × 9.939 Å at 90.0°. Energies are on a 2×1 k-mesh that is shifted off Γ. Levels are on a 2×2 one with Γ, which can miss a band's edge, and so are HSE06's energies, as differences from r²SCAN+rVV10's. One-shot HSE06 is HSE06's energy and levels on r²SCAN+rVV10's orbitals, without self-consistency. There is no vibrational energy, substrate or electrode. The cell has 72 cation sites, 12 in each layer, so the dopants aren't dilute. At each depth the learned potential PET-MAD, with an electrostatic term of ours, searched their sites and surroundings, from the undoped film's r²SCAN+rVV10 structure. The dopants stay in the named layers of cations, or for an anion beside them, and anything that only balances their charge may lie about a layer further. The middle is only 2 layers under a face's, so it isn't the bulk. It is both central layers, which dopants may share, so the sign of the vacuum's step there can depend on which the search took. r²SCAN+rVV10 relaxed the lowest few, with every atom free and steps from PET-MAD, and the other functionals' values are single points on the lowest that keeps the phase, or failing that the lowest. For the solution energy the undoped film takes up 1 cation of rock-salt LaN and gives off 1 cation of wurtzite AlN. By our own mark, a doped film keeps its phase if the bonds of the half of its cations that lie furthest from the dopants are, as vectors, within 0.16 Å of the undoped film's on average.", "known_errors": ["r²SCAN+rVV10's segregation energies, against 4 estimated from annealed surfaces (Y in ZrO2 and Al2O3, Ca in MgO and Mg in Al2O3): 143% off on average (our mark is 50%), and 3 are too large in size; 4 of 4 have the right sign. This missed our marks. Their trends across dopants, and the solution energies, are unchecked.", "The crystals' ionisation energies in HSE06, one-shot or self-consistent, against 9 from photoemission on oxides and GaN: 7% off on average (our mark is 10%), and 3 are too large in size; the changes between them are 71% off (mark 50%), and 24 of 27 go the right way. This missed our marks.", "A search with twice the effort, from another seed, found a lower form, by over 0.05 eV a cell, in 3 of 35 of the dopants' depths that keep their phase. The largest gain was 1.05 eV a cell, or 70% of their mean solution energy.", "In PBEsol, Quantum ESPRESSO's energies for each area differ from VASP's by 1.1% on average, in 82 of our bare films.", "On average over the 39 of our bare AlN films that had both, one-shot HSE06 differs from self-consistent HSE06 by 0.2% in the energy for each area, +0.12 eV (+1.9%) in the ionisation energy and +0.01 eV (+0.3%) in the gap.", "A dopant's own empty level may be further off. One-shot gaps are wider than self-consistent ones by 10% in TiO2, 32% in CeO2, and within 5% of them in our other compounds that had both.", "A doped film often has several nearly tied forms, and which is lowest can change the vacuum's step by 1 eV, or as much as its whole size."], "thickness_at_the_crystal's_density_nm": 1.61, "segregation_energy_eV_per_La": {"about": "The film's energy with the dopants there, over that with them in its middle.", "in the top layer": {"r²SCAN+rVV10": -4.327, "r²SCAN": -4.376, "PBEsol": -3.921, "LDA": -3.816, "one-shot HSE06": -4.223, "methods_agree_on_the_sign": "yes"}, "in the second layer": {"r²SCAN+rVV10": -0.849, "r²SCAN": -0.895, "PBEsol": -0.72, "LDA": -0.584, "one-shot HSE06": -0.796, "methods_agree_on_the_sign": "yes"}}, "about_the_edges": "Against the vacuum beside each face. The film's own edges are its last filled and first empty levels, wherever in the film they lie.", "the_undoped_film's_own_edges_eV": {"r²SCAN+rVV10": {"top": {"ionisation_energy": 5.85, "electron_affinity": 2.64}, "bottom": {"ionisation_energy": 5.85, "electron_affinity": 2.64}, "gap": 3.21}, "one-shot HSE06": {"top": {"ionisation_energy": 6.46, "electron_affinity": 2.48}, "bottom": {"ionisation_energy": 6.46, "electron_affinity": 2.48}, "gap": 3.97}}, "about_the_sites": "Coordinations are Hoppe's effective ones, with their weighted bond lengths, and charges are Bader's.", "with_the_dopants": {"in the top layer": {"search": "PET-MAD relaxed 178 starts, of which 0 left the phase, and r²SCAN+rVV10 relaxed 1. Of PET-MAD's starts, 4 came from the forms that like dopants or hosts take.", "r²SCAN+rVV10_change_in_the_bonds_far_from_them_A": 0.0, "that_change_in_each_layer_from_the_top_A": [0.11, 0.02, 0.0, 0.0, 0.0, 0.0], "solution_energy_eV_per_La": {"r²SCAN+rVV10": -1.291, "r²SCAN": -1.311, "PBEsol": -1.229, "LDA": -1.253, "one-shot HSE06": -1.268, "methods_agree_on_the_sign": "yes"}, "change_from_the_undoped_film_in_the_top's_vacuum_over_the_bottom's_eV": {"r²SCAN+rVV10": -1.1, "r²SCAN": -1.11, "PBEsol": -1.04, "LDA": -1.04}, "the_film's_own_edges_eV": {"r²SCAN+rVV10": {"top": {"ionisation_energy": 4.71, "electron_affinity": 1.8}, "bottom": {"ionisation_energy": 5.81, "electron_affinity": 2.9}, "gap": 2.91}, "one-shot HSE06": {"top": {"ionisation_energy": 5.27, "electron_affinity": 1.61}, "bottom": {"ionisation_energy": 6.37, "electron_affinity": 2.71}, "gap": 3.66}}, "r²SCAN+rVV10_sites": [{"what": "La", "depth_under_the_top_layer_A": -1.23, "coordination": 2.8, "bond_A": 2.278, "bader_charge_e": 1.89}]}, "in the second layer": {"search": "PET-MAD relaxed 177 starts, of which 0 left the phase, and r²SCAN+rVV10 relaxed 1. Of PET-MAD's starts, 3 came from the forms that like dopants or hosts take.", "r²SCAN+rVV10_change_in_the_bonds_far_from_them_A": 0.0, "that_change_in_each_layer_from_the_top_A": [0.23, 0.12, 0.03, 0.01, 0.0, 0.0], "solution_energy_eV_per_La": {"r²SCAN+rVV10": 2.187, "r²SCAN": 2.171, "PBEsol": 1.972, "LDA": 1.978, "one-shot HSE06": 2.159, "methods_agree_on_the_sign": "yes"}, "change_from_the_undoped_film_in_the_top's_vacuum_over_the_bottom's_eV": {"r²SCAN+rVV10": -0.68, "r²SCAN": -0.68, "PBEsol": -0.62, "LDA": -0.63}, "the_film's_own_edges_eV": {"r²SCAN+rVV10": {"top": {"ionisation_energy": 5.17, "electron_affinity": 2.58}, "bottom": {"ionisation_energy": 5.85, "electron_affinity": 3.26}, "gap": 2.59}, "one-shot HSE06": {"top": {"ionisation_energy": 5.77, "electron_affinity": 2.41}, "bottom": {"ionisation_energy": 6.44, "electron_affinity": 3.09}, "gap": 3.35}}, "r²SCAN+rVV10_sites": [{"what": "La", "depth_under_the_top_layer_A": 1.9, "coordination": 3.9, "bond_A": 2.359, "bader_charge_e": 1.81}]}, "in the middle": {"search": "PET-MAD relaxed 176 starts, of which 0 left the phase, and r²SCAN+rVV10 relaxed 2. Of PET-MAD's starts, 2 came from the forms that like dopants or hosts take. The others ended +0.06 eV from this one.", "r²SCAN+rVV10_change_in_the_bonds_far_from_them_A": 0.02, "that_change_in_each_layer_from_the_top_A": [0.04, 0.08, 0.13, 0.04, 0.01, 0.01], "solution_energy_eV_per_La": {"r²SCAN+rVV10": 3.036, "r²SCAN": 3.065, "PBEsol": 2.692, "LDA": 2.563, "one-shot HSE06": 2.955, "methods_agree_on_the_sign": "yes"}, "change_from_the_undoped_film_in_the_top's_vacuum_over_the_bottom's_eV": {"r²SCAN+rVV10": -0.11, "r²SCAN": -0.11, "PBEsol": -0.11, "LDA": -0.11}, "the_film's_own_edges_eV": {"r²SCAN+rVV10": {"top": {"ionisation_energy": 5.64, "electron_affinity": 2.6}, "bottom": {"ionisation_energy": 5.75, "electron_affinity": 2.71}, "gap": 3.05}, "one-shot HSE06": {"top": {"ionisation_energy": 6.24, "electron_affinity": 2.44}, "bottom": {"ionisation_energy": 6.35, "electron_affinity": 2.55}, "gap": 3.8}}, "r²SCAN+rVV10_sites": [{"what": "La", "depth_under_the_top_layer_A": 4.82, "coordination": 4.0, "bond_A": 2.284, "bader_charge_e": 1.79}]}}, "r²SCAN+rVV10_structure_with_the_dopants_in_the_top_layer": {"cell_A": [[9.305, 0.0, 0.0], [0.0, 9.939, 0.0], [0.0, 0.0, 29.0]], "fractional_positions": {"La": "0.3337 0.2406 0.7593", "N": "0.3337 0.4466 0.7348; 0.0013 0.4376 0.7323; 0.6660 0.4375 0.7323; 0.3337 0.9421 0.7322; 0.9999 0.9363 0.7321; 0.6674 0.9363 0.7321; 0.1609 0.1850 0.7023; 0.5064 0.1850 0.7023; 0.8337 0.6860 0.7022; 0.5002 0.6882 0.7022; 0.1671 0.6882 0.7021; 0.8337 0.1854 0.7008; 0.1676 0.4389 0.6411; 0.4996 0.4389 0.6411; 0.8336 0.4381 0.6410; 0.8336 0.9386 0.6404; 0.5001 0.9379 0.6402; 0.1671 0.9379 0.6402; 0.3337 0.1878 0.6097; 0.6670 0.6875 0.6095; 0.0002 0.6875 0.6095; 0.3336 0.6877 0.6094; 0.6652 0.1888 0.6093; 0.0020 0.1888 0.6093; 0.0004 0.4384 0.5481; 0.3336 0.4382 0.5481; 0.6668 0.4384 0.5481; 0.0003 0.9382 0.5478; 0.6669 0.9382 0.5478; 0.3336 0.9382 0.5478; 0.8336 0.1884 0.5170; 0.8336 0.6881 0.5169; 0.1669 0.6881 0.5169; 0.5002 0.6881 0.5169; 0.1673 0.1882 0.5169; 0.4999 0.1882 0.5169; 0.8336 0.4383 0.4554; 0.1669 0.4383 0.4554; 0.5002 0.4383 0.4553; 0.8336 0.9383 0.4553; 0.1669 0.9382 0.4552; 0.5002 0.9382 0.4552; 0.0002 0.1884 0.4244; 0.6669 0.1884 0.4244; 0.0002 0.6883 0.4244; 0.6669 0.6883 0.4244; 0.3336 0.6883 0.4243; 0.3336 0.1884 0.4243; 0.0002 0.4382 0.3627; 0.6669 0.4382 0.3627; 0.3336 0.4382 0.3627; 0.0002 0.9382 0.3627; 0.6669 0.9382 0.3627; 0.3336 0.9382 0.3626; 0.8336 0.1887 0.3318; 0.1669 0.6887 0.3318; 0.8336 0.6887 0.3318; 0.1668 0.1887 0.3318; 0.5003 0.6887 0.3318; 0.5003 0.1887 0.3318; 0.8336 0.4361 0.2699; 0.1669 0.4361 0.2699; 0.5002 0.4361 0.2698; 0.8336 0.9361 0.2698; 0.1668 0.9361 0.2698; 0.5002 0.9361 0.2698; 0.3335 0.6867 0.2407; 0.3335 0.1867 0.2407; 0.0002 0.6867 0.2407; 0.6669 0.6867 0.2407; 0.0002 0.1868 0.2407; 0.6669 0.1867 0.2407", "Al": "0.3336 0.7637 0.7243; 0.0001 0.7609 0.7240; 0.6672 0.7608 0.7240; 0.9971 0.2626 0.7216; 0.6703 0.2625 0.7216; 0.8337 0.4963 0.7055; 0.4980 0.4958 0.7051; 0.1693 0.4959 0.7051; 0.8337 0.9953 0.7050; 0.1643 0.9962 0.7039; 0.5030 0.9962 0.7039; 0.1698 0.2484 0.6409; 0.4976 0.2484 0.6408; 0.5003 0.7485 0.6388; 0.1669 0.7485 0.6388; 0.8336 0.7490 0.6387; 0.8337 0.2480 0.6378; 0.0008 0.4959 0.6104; 0.6664 0.4959 0.6104; 0.3336 0.4962 0.6103; 0.0005 0.9976 0.6099; 0.6667 0.9975 0.6099; 0.3336 0.9971 0.6099; 0.3336 0.2474 0.5479; 0.6661 0.2477 0.5476; 0.0010 0.2477 0.5476; 0.6669 0.7475 0.5475; 0.0002 0.7475 0.5475; 0.3336 0.7476 0.5475; 0.8336 0.4972 0.5173; 0.1670 0.4972 0.5172; 0.5001 0.4972 0.5172; 0.8336 0.9975 0.5171; 0.1670 0.9974 0.5171; 0.5002 0.9974 0.5171; 0.8336 0.2474 0.4552; 0.1671 0.2473 0.4551; 0.8336 0.7474 0.4551; 0.5001 0.2473 0.4551; 0.1669 0.7473 0.4551; 0.5003 0.7473 0.4551; 0.0002 0.4977 0.4247; 0.6669 0.4977 0.4247; 0.3336 0.4977 0.4247; 0.0002 0.9978 0.4246; 0.6669 0.9978 0.4246; 0.3336 0.9977 0.4246; 0.0002 0.2467 0.3622; 0.0002 0.7467 0.3622; 0.6669 0.2467 0.3622; 0.6669 0.7467 0.3621; 0.3336 0.7467 0.3621; 0.3336 0.2467 0.3621; 0.8336 0.4991 0.3332; 0.1669 0.4991 0.3332; 0.5002 0.4991 0.3331; 0.8336 0.9991 0.3331; 0.1668 0.9991 0.3331; 0.5002 0.9991 0.3331; 0.8336 0.2452 0.2672; 0.1669 0.2452 0.2672; 0.8336 0.7452 0.2672; 0.1669 0.7452 0.2672; 0.5003 0.2452 0.2672; 0.5002 0.7452 0.2672; 0.3335 0.5107 0.2478; 0.0002 0.5107 0.2478; 0.6669 0.5107 0.2478; 0.3335 0.0107 0.2478; 0.0002 0.0108 0.2478; 0.6669 0.0107 0.2478"}}, "run_times": ["a crystal's r²SCAN+rVV10 relaxation in VASP, with steps from PET-MAD, 2 runs (2 to 4 atoms): 162 to 482 s each on 8 vCPUs (AMD EPYC, Intel Xeon).", "a search of the faces with the learned potential PET-MAD, 4 runs (24 to 144 atoms): 116 to 575 s each on 16 vCPUs (AMD EPYC, Intel Xeon).", "a film's r²SCAN+rVV10 relaxation in VASP, with steps from PET-MAD (24 atoms): 207 s on 16 vCPUs (AMD EPYC).", "a film's r²SCAN+rVV10 relaxation in VASP, with steps from PET-MAD, 5 runs (144 atoms): 991 to 1,914 s each on 32 vCPUs (AMD EPYC, Intel Xeon).", "a search of the dopants' sites with the learned potential PET-MAD, 6 runs (144 atoms): 206 to 319 s each on 32 vCPUs (AMD EPYC, Intel Xeon).", "a search of the dopants' sites with the learned potential PET-MAD, 3 runs (144 atoms): 80 to 112 s each on 8 vCPUs (AMD EPYC).", "a film's single points in VASP, in r²SCAN+rVV10, r²SCAN, PBEsol and the LDA, with Bader's charges by critic2, 4 runs (144 atoms): 2,009 to 3,259 s each on 32 vCPUs (AMD EPYC, Intel Xeon).", "a film's one-shot HSE06 single point in VASP, after one in r²SCAN+rVV10, 4 runs (144 atoms): 2,745 to 5,825 s each on 32 vCPUs (AMD EPYC, Intel Xeon).", "a crystal's single points in VASP, in r²SCAN+rVV10, r²SCAN, PBEsol and the LDA, with Bader's charges by critic2 (24 atoms): 272 s on 16 vCPUs (AMD EPYC).", "a crystal's one-shot HSE06 single point in VASP, after one in r²SCAN+rVV10 (24 atoms): 249 s on 16 vCPUs (Intel Xeon).", "a crystal's single points in VASP, in r²SCAN+rVV10, r²SCAN, PBEsol and the LDA, with Bader's charges by critic2, 2 runs (2 to 4 atoms): 229 to 248 s each on 8 vCPUs (AMD EPYC, Intel Xeon).", "a crystal's one-shot HSE06 single point in VASP, after one in r²SCAN+rVV10, 2 runs (2 to 4 atoms): 73 to 89 s each on 8 vCPUs (AMD EPYC, Intel Xeon)."]}